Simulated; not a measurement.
{"molecule": "CuCl(py)", "what": "How chloro(pyridine)copper ionises, takes up an electron and breaks into ions, in the gas", "formula": "C5H5ClCuN", "ligands": {"py": "pyridine"}, "about": "Each species is calculated as one molecule in vacuum, in its lowest form found. Molecules are chosen to fill series, and some have never been made.", "series": ["The ions of Cu(py)X, in the gas", "The ions of CuClL (L neutral), in the gas", "Ions by the loss of X from Cu(py)X, in the gas", "Ions by the loss of Cl from CuClL (L neutral), in the gas", "Ions by the loss of py from Cu(py)X, in the gas", "Ions by the loss of L from CuClL (L neutral), in the gas"], "method": {"program": "PySCF 2.15.1, with density fitting. Our own code converges most of its orbitals, by direct minimisation, moves the atoms, and does some of its sums in a faster order.", "structures": "Relaxed in ωB97X-D3(BJ) and def2-TZVP (def2-SVP on C and H past 12 atoms), with core potentials beyond Kr, and with diffuse s and p functions for an anion. Differences of its forces gave the harmonic vibrations. Hirshfeld's charges and spins rest on spherical, spin-restricted Hartree–Fock atoms in their ground configurations, with fractional fillings.", "search": "A neutral's shapes, conformers and spins were searched with the learned potential OrbMol-v2, and then with DFT. Each ion was relaxed in its likely spins, first in def2-SVP, from the neutral's structure, from forms that the potential proposed and, with up to 8 atoms, from stretched and bent ones. It's the lowest form that any start reached, even if its bonds changed. Other isomers weren't searched for, and may lie lower. For Cu(py), a low form with other bonds that the search had passed over was then tried in ωB97M-V. Whatever its spin, such a further form is given only if, with the shared terms, it's over 0.05 eV below the first in ωB97M-V, and below it in another functional too.", "energies": "Differences of single points on those structures, with all electrons and scalar relativity (X2C), in x2c-TZVPPall with diffuse s, p and d functions (on H, x2c-TZVPall with a diffuse s). Each electronic state is the lowest found in ωB97X-D3(BJ), and the other methods start from it. Open shells are unrestricted, and so is a singlet where that was found to lower it. The main method is ωB97M-V, whose VV10 term is added after convergence, and B2GP-PLYP is a double hybrid. Each species has the spin that is lowest in ωB97M-V, unless all three other functionals put another lower. PBE0, and r²SCAN more so, tend to spread a hole or an extra electron too widely, which makes such ions too stable. An anion counts only if it holds its electron, in ωB97M-V and at its own structure, since the energy of one that doesn't depends on the basis.", "CCSD(T)": "On BHandHLYP's determinant of the same state, in x2c-QZVPPall with diffuse s to f functions (on H, x2c-TZVPPall with diffuse s and p). The empty orbitals are cut to the natural ones with fillings over about 10⁻⁴, and MP2 adds the rest. The valence is correlated, with the outer core of groups 1 to 12 and the filled d shell of groups 13 and 14. It isn't extrapolated to a complete basis.", "shared_terms": "Every method's value includes the same spin–orbit shift, from two-component X2C with Boettger's screening, in a split-valence basis, with 30% exact and 70% non-collinear Slater exchange, whose spin part is scaled where a transition metal's spin would otherwise change. In tests that scaling itself lowered a state by up to 0.14 eV (2% of an ionisation energy), and which states had it isn't recorded. The shift can also miss much of a degenerate level's lowering, which matters most in small radicals of heavy metals. Adiabatic values and thresholds are for 0 K, with the same unscaled zero-point energies. Vertical ones have none. An affinity is positive where the anion lies below the neutral.", "neutrals_whose_search_was_refined_in_PBE0-D3(BJ)_in_dft": ["CuCl(py)", "CuCl", "pyridine"]}, "checks_against_measurements": ["On 24 measured vertical ionisation energies of transition metals' compounds (d⁰ and d¹⁰ halides and oxides, metallocenes and two carbonyls), ωB97M-V is off by a mean of 0.22 eV (2.3%), which passes the limit of 5% that was set beforehand, as do its trends. It had no case like this one, so this counts as unchecked.", "On 23 measured adiabatic ionisation energies of transition metals' compounds (small oxides, carbonyls, Cp compounds and three monofluorides), ωB97M-V is off by a mean of 0.22 eV (2.9%), which passes the limit of 5% that was set beforehand, as do its trends. It had no case like this one, so this counts as unchecked.", "On 36 measured adiabatic electron affinities of transition metals' compounds (mostly oxides and carbonyls, with only two halides), ωB97M-V is off by a mean of 0.20 eV (9.8%), which passes the limit of 12% that was set beforehand, as do its trends. It had no case like this one, so this counts as unchecked.", "On 14 measured vertical detachment energies (two thirds of them of metal halides' closed-shell anions), ωB97M-V is off by a mean of 0.13 eV (2.7%), but that is too few to judge. It gave no value for 1 more. Its mean signed error is -2.0%, and its largest is 0.22 eV. Its differences between related molecules are 17% off, and 5 of the 5 that are clearly not zero have the right sign. The other methods' mean errors are PBE0-D3(BJ) 11.1% on 14, r²SCAN-D4 15.0% on 14, B2GP-PLYP-D3(BJ) 5.4% on 14, CCSD(T) 1.2% on 14.", "On 16 measured thresholds of dissociative ionisation (of halomethanes, three hydrides and three carbonyls), ωB97M-V is off by a mean of 0.25 eV (2.1%), which passes the limit of 3% that was set beforehand, as do its trends. It had no case like this one, so this counts as unchecked.", "Vertical affinities and the other thresholds have no check of their own."], "check_of_the_search": "120 of these molecules, of up to 25 atoms, were drawn at random and calculated again from other starts, with twice the search. Of 63 main-group ones, 59 kept their ionisation energies and adiabatic affinity within 0.05 eV (about 0.5% of an ionisation energy), and in 1 a value changed by over 0.2 eV or only one search found the ion. Of 57 with a transition metal, 54 kept their ionisation energies and adiabatic affinity within 0.05 eV (about 0.5% of an ionisation energy), and in none a value changed by over 0.2 eV or only one search found the ion.", "check_in_a_second_code": "Psi4 1.11 repeated ωB97M-V's single points for 56 small molecules drawn at random, from its own first guess and with no search for the electronic state. Of 99 adiabatic ionisation energies and affinities, 88 agree within 0.02 eV (about 0.2% of an ionisation energy, or 1% of an affinity), and 9 differ by over 0.1 eV. In 8 of those Psi4's total energies are the higher, as they would be if it stopped in a higher state. The median difference is 0.3 meV. ", "doubts": ["Some of these results are doubtful; see the notes after them."], "ionisation": {"vertical_ionisation_energy": {"eV": {"ωB97M-V": 8.54, "PBE0-D3(BJ)": 8.36, "r²SCAN-D4": 8.28, "B2GP-PLYP-D3(BJ)": 9.42, "CCSD(T)": 8.82}, "agreement": "They agree on its sign, and span 1.14 eV (13% of ωB97M-V's).", "of_which_eV": {"spin–orbit": -0.04}}, "adiabatic_ionisation_energy": {"eV": {"ωB97M-V": 8.46, "PBE0-D3(BJ)": 8.28, "r²SCAN-D4": 8.21, "B2GP-PLYP-D3(BJ)": 9.23, "CCSD(T)": 8.77}, "agreement": "They agree on its sign, and span 1.02 eV (12% of ωB97M-V's).", "of_which_eV": {"zero-point": 0.0, "spin–orbit": -0.02}}, "the_ion's_relaxation_from_the_neutral's_structure_in_ωB97M-V_eV": -0.1, "the_orbital_that_is_emptied_in_ωB97M-V": {"percent_on": {"Cu 3d": 51, "Cl 3p": 45}, "rms_radius_Å": 1.6, "without_that_electron_it_is_a": "doublet"}}, "attachment": {"vertical_electron_affinity": {"eV": {"ωB97M-V": 0.52, "PBE0-D3(BJ)": 0.6, "r²SCAN-D4": 0.58, "B2GP-PLYP-D3(BJ)": 0.44, "CCSD(T)": 0.49}, "agreement": "They agree on its sign, and span 0.16 eV (31% of ωB97M-V's).", "of_which_eV": {"spin–orbit": 0.0}}, "adiabatic_electron_affinity": {"eV": {"ωB97M-V": 0.82, "PBE0-D3(BJ)": 0.88, "r²SCAN-D4": 0.88, "B2GP-PLYP-D3(BJ)": 0.73, "CCSD(T)": 0.81}, "agreement": "They agree on its sign, and span 0.15 eV (18% of ωB97M-V's).", "of_which_eV": {"zero-point": 0.13, "spin–orbit": 0.0}}, "anion's_vertical_detachment_energy": {"eV": {"ωB97M-V": 0.94, "PBE0-D3(BJ)": 0.98, "r²SCAN-D4": 0.93, "B2GP-PLYP-D3(BJ)": 0.81, "CCSD(T)": 0.86}, "agreement": "They agree on its sign, and span 0.17 eV (18% of ωB97M-V's).", "of_which_eV": {"spin–orbit": 0.0}}, "the_ion's_relaxation_from_the_neutral's_structure_in_ωB97M-V_eV": -0.17, "the_extra_electron's_orbital_in_the_relaxed_anion_in_ωB97M-V": {"percent_on": {"C 2p": 69, "N 2p": 26}, "rms_radius_Å": 2.0, "without_that_electron_it_is_a": "singlet"}}, "breaking": {"a_threshold_is": "The least energy that an electron has to bring, for two parts at rest in their lowest forms. An ion can appear later than that, since no barrier or rate of breaking is calculated, and attachment happens only at the molecule's resonances, which aren't calculated either. A negative threshold means that the step gives out energy. To break a bond into neutrals or an ion pair, an electron usually has to excite the molecule first, which can take several eV more than the energy given. Only the breaks that are listed were calculated, and another, such as one within a ligand or the loss of H2 or HX, may need less.", "breaks": [{"parts": [{"species": "Cu(py)", "name": "(pyridine)copper", "spins": {"Cu(py)": "doublet", "Cu(py)⁺": "singlet", "Cu(py)⁻": "singlet"}, "in_ωB97M-V_eV": {"adiabatic ionisation energy": 5.31, "adiabatic electron affinity, to Cu(py)⁻ (as loosely held pieces)": 0.86}, "notes": ["Cu(py)⁻ has 1 stretched or broken Cu–N bond (6.33 Å). Without the long bond, its pieces are Cu (Hirshfeld charge -0.82) and C5H5N (Hirshfeld charge -0.18).", "In the search's def2-SVP, the lowest form with the neutral's bonds is a triplet 0.1 eV higher, which may not be a minimum."]}, {"species": "Cl", "name": "chlorine atom", "spins": {"Cl": "doublet", "Cl⁺": "triplet", "Cl⁻": "singlet"}, "in_ωB97M-V_eV": {"adiabatic ionisation energy": 12.99, "adiabatic electron affinity": 3.59}}], "thresholds": [{"bond dissociation energy at 0 K": "CuCl(py) → Cu(py) + Cl", "eV": {"ωB97M-V": 5.06, "PBE0-D3(BJ)": 4.96, "r²SCAN-D4": 5.09, "B2GP-PLYP-D3(BJ)": 5.06, "CCSD(T)": 5.13}, "agreement": "They agree on its sign, and span 0.17 eV (3% of ωB97M-V's).", "of_which_eV": {"zero-point": -0.06, "spin–orbit": -0.04}}, {"dissociative ionisation": "e⁻ + CuCl(py) → Cu(py)⁺ + Cl + 2 e⁻", "eV": {"ωB97M-V": 10.38, "PBE0-D3(BJ)": 10.43, "r²SCAN-D4": 10.8, "B2GP-PLYP-D3(BJ)": 10.44, "CCSD(T)": 10.5}, "agreement": "They agree on its sign, and span 0.42 eV (4% of ωB97M-V's).", "of_which_eV": {"zero-point": -0.03, "spin–orbit": -0.04}, "dissociation_energy_of_CuCl(py)⁺_into_these_in_ωB97M-V_eV": 1.92}, {"dissociative ionisation": "e⁻ + CuCl(py) → Cu(py) + Cl⁺ + 2 e⁻", "eV": {"ωB97M-V": 18.05, "PBE0-D3(BJ)": 17.94, "r²SCAN-D4": 18.12, "B2GP-PLYP-D3(BJ)": 17.95, "CCSD(T)": 18.03}, "agreement": "They agree on its sign, and span 0.18 eV (1% of ωB97M-V's).", "of_which_eV": {"zero-point": -0.06, "spin–orbit": -0.01}, "dissociation_energy_of_CuCl(py)⁺_into_these_in_ωB97M-V_eV": 9.59}, {"dissociative attachment": "e⁻ + CuCl(py) → Cu(py)⁻ (as loosely held pieces) + Cl", "eV": {"ωB97M-V": 4.2, "PBE0-D3(BJ)": 4.1, "r²SCAN-D4": 4.35, "B2GP-PLYP-D3(BJ)": 4.27, "CCSD(T)": 4.26}, "agreement": "They agree on its sign, and span 0.25 eV (6% of ωB97M-V's).", "of_which_eV": {"zero-point": -0.09, "spin–orbit": -0.04}, "dissociation_energy_of_CuCl(py)⁻_into_these_in_ωB97M-V_eV": 5.03}, {"dissociative attachment": "e⁻ + CuCl(py) → Cu(py) + Cl⁻", "eV": {"ωB97M-V": 1.48, "PBE0-D3(BJ)": 1.44, "r²SCAN-D4": 1.52, "B2GP-PLYP-D3(BJ)": 1.55, "CCSD(T)": 1.61}, "agreement": "They agree on its sign, and span 0.17 eV (11% of ωB97M-V's).", "of_which_eV": {"zero-point": -0.06, "spin–orbit": 0.0}, "dissociation_energy_of_CuCl(py)⁻_into_these_in_ωB97M-V_eV": 2.3}, {"ion pair": "e⁻ + CuCl(py) → Cu(py)⁺ + Cl⁻ + e⁻", "eV": {"ωB97M-V": 6.79, "PBE0-D3(BJ)": 6.91, "r²SCAN-D4": 7.23, "B2GP-PLYP-D3(BJ)": 6.93, "CCSD(T)": 6.98}, "agreement": "They agree on its sign, and span 0.44 eV (6% of ωB97M-V's).", "of_which_eV": {"zero-point": -0.03, "spin–orbit": 0.0}}]}, {"parts": [{"species": "CuCl", "name": "copper monochloride", "spins": {"CuCl": "singlet", "CuCl⁺": "doublet", "CuCl⁻": "doublet"}, "in_ωB97M-V_eV": {"adiabatic ionisation energy": 10.04, "adiabatic electron affinity": 1.28}}, {"species": "pyridine", "name": "pyridine", "spins": {"pyridine": "singlet", "pyridine⁺": "doublet"}, "in_ωB97M-V_eV": {"adiabatic ionisation energy": 9.12}, "notes": ["No form of pyridine⁻ was found that holds its electron and lies less than 1 eV above pyridine, in ωB97X-D3(BJ) and without zero-point energy."]}], "thresholds": [{"bond dissociation energy at 0 K": "CuCl(py) → CuCl + pyridine", "eV": {"ωB97M-V": 1.84, "PBE0-D3(BJ)": 1.93, "r²SCAN-D4": 2.2, "B2GP-PLYP-D3(BJ)": 2.06, "CCSD(T)": 2.16}, "agreement": "They agree on its sign, and span 0.36 eV (20% of ωB97M-V's).", "of_which_eV": {"zero-point": -0.07, "spin–orbit": 0.0}}, {"dissociative ionisation": "e⁻ + CuCl(py) → CuCl⁺ + pyridine + 2 e⁻", "eV": {"ωB97M-V": 11.89, "PBE0-D3(BJ)": 11.88, "r²SCAN-D4": 12.03, "B2GP-PLYP-D3(BJ)": 12.18, "CCSD(T)": 12.3}, "agreement": "They agree on its sign, and span 0.42 eV (4% of ωB97M-V's).", "of_which_eV": {"zero-point": -0.07, "spin–orbit": -0.05}, "dissociation_energy_of_CuCl(py)⁺_into_these_in_ωB97M-V_eV": 3.43}, {"dissociative ionisation": "e⁻ + CuCl(py) → CuCl + pyridine⁺ + 2 e⁻", "eV": {"ωB97M-V": 10.96, "PBE0-D3(BJ)": 10.87, "r²SCAN-D4": 11.02, "B2GP-PLYP-D3(BJ)": 11.19, "CCSD(T)": 11.35}, "agreement": "They agree on its sign, and span 0.48 eV (4% of ωB97M-V's).", "of_which_eV": {"zero-point": -0.12, "spin–orbit": 0.0}, "dissociation_energy_of_CuCl(py)⁺_into_these_in_ωB97M-V_eV": 2.51}, {"dissociative attachment": "e⁻ + CuCl(py) → CuCl⁻ + pyridine", "eV": {"ωB97M-V": 0.56, "PBE0-D3(BJ)": 0.54, "r²SCAN-D4": 0.64, "B2GP-PLYP-D3(BJ)": 0.73, "CCSD(T)": 0.83}, "agreement": "They agree on its sign, and span 0.29 eV (52% of ωB97M-V's).", "of_which_eV": {"zero-point": -0.08, "spin–orbit": 0.0}, "dissociation_energy_of_CuCl(py)⁻_into_these_in_ωB97M-V_eV": 1.39}, {"ion pair": "e⁻ + CuCl(py) → CuCl⁻ + pyridine⁺ + e⁻", "eV": {"ωB97M-V": 9.69, "PBE0-D3(BJ)": 9.48, "r²SCAN-D4": 9.46, "B2GP-PLYP-D3(BJ)": 9.86, "CCSD(T)": 10.02}, "agreement": "They agree on its sign, and span 0.56 eV (6% of ωB97M-V's).", "of_which_eV": {"zero-point": -0.13, "spin–orbit": 0.0}}]}], "notes": ["In ωB97M-V the lowest dissociative ionisation here is e⁻ + CuCl(py) → Cu(py)⁺ + Cl + 2 e⁻, at 10.38 eV. It's the lowest in the other methods too.", "In ωB97M-V the lowest dissociative attachment here is e⁻ + CuCl(py) → CuCl⁻ + pyridine, at 0.56 eV. It's the lowest in the other methods too."]}, "structures": [{"species": "CuCl(py)", "spin": "singlet", "in_ωB97X-D3(BJ)": {"parts": [{"part": "Cu", "count": 1, "Hirshfeld_charge_e": 0.25}, {"part": "Cl", "count": 1, "distances_Å": {"Cu–Cl": 2.092}, "Hirshfeld_charge_e": -0.48}, {"part": "py", "count": 1, "distances_Å": {"Cu–N": 1.923}, "Hirshfeld_charge_e": 0.23}], "angles_degrees": {"Cl–Cu–N": [180]}, "zero_point_energy_eV": 2.532, "atoms_Å": "Cu 0.000 0.000 0.000; Cl 0.262 -2.031 0.429; C 0.289 2.808 0.403; C 0.139 4.168 0.154; C -0.591 4.569 -0.964; C -1.142 3.591 -1.792; C -0.943 2.253 -1.470; N -0.241 1.867 -0.394; H 0.851 2.446 1.266; H 0.590 4.895 0.831; H -0.728 5.630 -1.189; H -1.720 3.855 -2.680; H -1.356 1.452 -2.088"}}, {"species": "CuCl(py)⁺", "spin": "doublet", "⟨S²⟩_in_ωB97M-V": 0.76, "starts_relaxed": {"by the learned potential": 22, "by DFT": 2}, "in_ωB97X-D3(BJ)": {"parts": [{"part": "Cu", "count": 1, "Hirshfeld_charge_e": 0.66, "Hirshfeld_spin": 0.52}, {"part": "Cl", "count": 1, "distances_Å": {"Cu–Cl": 2.04}, "Hirshfeld_charge_e": -0.08, "Hirshfeld_spin": 0.43}, {"part": "py", "count": 1, "distances_Å": {"Cu–N": 1.902}, "Hirshfeld_charge_e": 0.42, "Hirshfeld_spin": 0.04}], "angles_degrees": {"Cl–Cu–N": [159]}, "zero_point_energy_eV": 2.535, "atoms_Å": "Cu 0.000 0.000 0.000; Cl 1.758 -0.481 0.915; C -2.284 1.669 -0.111; C -3.619 1.998 -0.284; C -4.535 0.977 -0.545; C -4.083 -0.342 -0.623; C -2.733 -0.597 -0.441; N -1.851 0.394 -0.196; H -1.533 2.434 0.102; H -3.933 3.042 -0.210; H -5.595 1.207 -0.684; H -4.767 -1.169 -0.822; H -2.334 -1.614 -0.489"}}, {"species": "CuCl(py)⁻", "spin": "doublet", "⟨S²⟩_in_ωB97M-V": 0.77, "starts_relaxed": {"by the learned potential": 18, "by DFT": 2}, "in_ωB97X-D3(BJ)": {"parts": [{"part": "Cu", "count": 1, "Hirshfeld_charge_e": 0.22, "Hirshfeld_spin": 0.03}, {"part": "Cl", "count": 1, "distances_Å": {"Cu–Cl": 2.135}, "Hirshfeld_charge_e": -0.55, "Hirshfeld_spin": 0.0}, {"part": "py", "count": 1, "distances_Å": {"Cu–N": 1.889}, "Hirshfeld_charge_e": -0.67, "Hirshfeld_spin": 0.97}], "angles_degrees": {"Cl–Cu–N": [180]}, "zero_point_energy_eV": 2.4, "atoms_Å": "Cu 0.000 0.000 0.000; Cl 0.270 -2.073 0.435; C 0.299 2.838 0.407; C 0.146 4.178 0.154; C -0.603 4.629 -0.977; C -1.160 3.597 -1.794; C -0.968 2.274 -1.483; N -0.241 1.833 -0.385; H 0.872 2.496 1.274; H 0.611 4.894 0.840; H -0.740 5.689 -1.202; H -1.751 3.843 -2.683; H -1.395 1.486 -2.110"}}], "notes_on_the_results": {"doubts": ["ωB97M-V is 0.41 eV from CCSD(T) for e⁻ + CuCl(py) → CuCl⁺ + pyridine + 2 e⁻ (and over 0.35 eV for 1 more threshold), so the main value is unsure.", "The double hybrid lies 0.88 eV outside the other functionals' range for the vertical ionisation energy (and over 0.6 eV for the adiabatic ionisation energy). Either side may be wrong, as where one determinant describes a species badly.", "In B2GP-PLYP-D3(BJ), CuCl(py)⁺ slid away from the electronic state that it started in."]}, "run_times": ["ωB97X-D3(BJ) relaxations of a neutral species, with its vibrations, and its single points in four functionals and with spin–orbit coupling, and its ions at that structure, its Hartree–Fock orbitals and its dipole in small fields, in PySCF, 2 runs (12 to 13 atoms): 629 to 1,515 s each on 8 vCPUs (AMD EPYC).", "CCSD(T) in a quadruple-zeta basis, in PySCF, 12 runs (12 to 13 atoms): 435 to 11,385 s each on 32 vCPUs (AMD EPYC, Intel Xeon).", "search over the ions' shapes, conformers and spins, with the learned potential OrbMol-v2, 3 runs (11 to 13 atoms): 26 to 35 s each on 4 vCPUs (AMD EPYC, Intel Xeon).", "ωB97X-D3(BJ) relaxations of a cation, with its vibrations, and its single points in four functionals and with spin–orbit coupling, in PySCF, 2 runs (12 to 13 atoms): 773 to 913 s each on 8 vCPUs (AMD EPYC).", "ωB97X-D3(BJ) relaxations of an anion, with its vibrations, and its single points in four functionals and with spin–orbit coupling, in PySCF, 2 runs (12 to 13 atoms): 693 to 1,567 s each on 8 vCPUs (AMD EPYC, Intel Xeon).", "search over shapes, conformers and spins, with the learned potential OrbMol-v2 (12 atoms): 35 s on 4 vCPUs (AMD EPYC).", "ωB97X-D3(BJ) relaxations of a neutral species, with a single point in ωB97M-V, in PySCF (12 atoms): 132 s on 4 vCPUs (AMD EPYC).", "ωB97X-D3(BJ) relaxations of a neutral species, with its vibrations, and its single points in four functionals and with spin–orbit coupling, and its ions at that structure, its Hartree–Fock orbitals and its dipole in small fields, in PySCF, 3 runs (1 to 11 atoms): 20 to 590 s each on 4 vCPUs (AMD EPYC).", "CCSD(T) in a quadruple-zeta basis, in PySCF, 3 runs (1 atoms): 6 to 10 s each on 4 vCPUs (AMD EPYC).", "ωB97X-D3(BJ) relaxations of a cation, with its vibrations, and its single points in four functionals and with spin–orbit coupling, in PySCF, 3 runs (1 to 11 atoms): 14 to 1,861 s each on 4 vCPUs (AMD EPYC, Intel Xeon).", "ωB97X-D3(BJ) relaxations of an anion, with its vibrations, and its single points in four functionals and with spin–orbit coupling, in PySCF, 2 runs (1 to 2 atoms): 13 to 126 s each on 4 vCPUs (AMD EPYC).", "CCSD(T) in a quadruple-zeta basis, in PySCF, 6 runs (2 to 11 atoms): 75 to 678 s each on 8 vCPUs (AMD EPYC, Intel Xeon).", "ωB97X-D3(BJ) relaxations of an anion, in PySCF (11 atoms): 216 s on 4 vCPUs (AMD EPYC)."]}